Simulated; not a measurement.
{"formula": "YOBr", "space_group": "R-3m", "property": "band gap", "method": {"name": "HSE06, without phonons or spin–orbit coupling, but for the values that name the coupling", "program": "dft", "known_error": "In our tests on crystals other than halides to which it gave 4 to 6 eV, HSE06 missed 14 measured band gaps by 0.4 eV on average, nearly always too narrow, and 28 edges of absorption by as much, either way."}, "notes": ["HSE06's band edges were sought on its k-mesh, at points where the ground state's bands lie at or near their edges, and where its own levels pointed to a narrower gap. So a place that symmetry doesn't fix is usually taken from those bands, and is only rough.", "The change that spin–orbit coupling makes to the gap is from HSE06 made self-consistent with it.", "Coordinates of k are in the reciprocal axes of the conventional cell."], "caution": "The crystal's structure or ground state is in some doubt; see the notes after the results.", "values": {"band_gap_eV": 4.91, "gap_type": "indirect", "valence_top_at": "zone-boundary point k = (0, 0, 1.5)", "conduction_bottom_at": "near k = (0.33, 0.33, 0)", "least_direct_gap_eV": 5.39, "least_direct_gap_at": "Γ", "band_gap_with_spin_orbit_eV": 4.72, "conduction_bottom_with_spin_orbit_at": "near k = (0.33, 0.33, 0.22)", "least_direct_gap_with_spin_orbit_eV": 5.21}, "structure": {"cell": {"a": 3.817, "c": 29.67}, "sites": [["Y", "6c", 0, 0, 0.2144], ["O", "6c", 0, 0, 0.138], ["Br", "6c", 0, 0, 0.3875]], "relaxed_in": "r²SCAN+rVV10", "starting_structure": "a calculated one from the Alexandria database"}, "ground_state": {"method": "r²SCAN+rVV10", "program": "dft", "energy_above_hull_meV_per_atom": 20, "band_gap_eV": 4.04, "magnetic_order": "none"}, "notes_on_the_results": {"notes": ["The remaining notes are on the crystal's structure and ground state.", "The crystal lies 20 meV per atom above another structure of this formula, one from the Materials Project in space group P4/nmm."]}, "run_times": {"this_property": ["HSE06 single point with band energies (6 atoms, 49 k-points, bands at 3 k-points): 10 s on 16 vCPUs (Intel Xeon).", "r²SCAN+SOC single point with band energies (6 atoms, 64 k-points, with a search for the band edges over many further k-points): 15 s on 16 vCPUs (Intel Xeon).", "HSE06+SOC single point with band energies (6 atoms, 49 k-points, bands at 3 k-points): 65 s on 16 vCPUs (Intel Xeon).", "r²SCAN single point, 2 runs (6 atoms): 5 s (100 k-points) and 9 s (432 k-points) on 4 vCPUs (Intel Xeon).", "r²SCAN single point with band energies, 2 runs (6 atoms, 100 k-points): 8 s (bands at 36 k-points) and 10 s (bands at 62 k-points) on 4 vCPUs (Intel Xeon).", "Together these used 26 vCPU-minutes."]}}